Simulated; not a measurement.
{"material": "ZrO2 with La on 6.25% of the cation sites and Nb on 6.25% of the cation sites, stress-free", "series": ["Fluorite oxides with 2 La on cation sites and 2 Nb on cation sites, in a cell of 32 formula units, stress-free: the host changes", "ZrO2 with 2 X on cation sites and 2 Nb on cation sites, in a cell of 32 formula units, stress-free: the element X changes", "ZrO2 with n La on cation sites and n Nb on cation sites, in a cell of 32 formula units, stress-free: the number n changes", "ZrO2 with 2 La on cation sites and 2 X on cation sites, in a cell of 32 formula units, stress-free: the element X changes"], "method": "Plane-wave PAW DFT in our DFT code, with static nuclei, in a neutral periodic cell of 32 formula units, Zr28La2Nb2O64. Structures were searched with the learned potential PET-MAD, which also proposed the steps, and relaxed on r²SCAN+rVV10's forces at the k-point (¼, ¼, ¼). Values in r²SCAN, PBEsol and LDA are each relaxed again in that functional, on its own lattice, and HSE06's are single points on the r²SCAN+rVV10 structures. Energies, gaps and charges are taken on four k-points that include Γ, after a search for lower electronic states, which also tries spin in the main method, and in the others if the gap is narrow. A gap is between the last filled and the first empty level there, a defect's included. The smooth cutoff is centred at 570 eV, or 510 eV in HSE06. The cell's edges are free and its angles held, but for the monoclinic phase's own. The polar phase's long axis is a, its polar and spacer layers alternate along b, and its polar axis is c. Space groups are those of the pure oxides. Each phase was tested for a plateau by relaxing its atoms further, towards 0.001 eV/Å, and then its cell if they moved, and any fall of over 0.5 meV per formula unit was kept. The cations are in one fixed quasi-random arrangement. Coordinations are Hoppe's effective ones, with their weighted bond lengths. The search for the tetragonal phase leans against forms in which Hf and Zr lose their eighth bond, and of two searches for a sevenfold phase, one that keeps it whole is preferred to one that half collapses. Two cells' levels are lined up by the mean electrostatic potential at their O atoms. There is no vibrational, surface or interface energy.", "known_errors": ["The checks against measurements give mean differences, for r²SCAN+rVV10 unless another method is named. Our marks were set beforehand. A value's is in brackets, and changes between compositions or stresses have to be within 50% of their size, with 80% going the right way.", "The polar phase's lattice constants, against measured ones of HfO2 with Ce, Y or Zr and of ZrO2: 0.6% off on 16 values (mark 1%). This met our marks.", "The HSE06 gap, against a film of Hf0.5Zr0.5O2: 6% too high on 1 value (mark 10%). This met our marks.", "The tetragonal phase's energy over the monoclinic's at 0 K, against the heats of that change in hot HfO2 and ZrO2: 28% too high on 2 values (mark 30%); the change is 98% off. This missed our marks.", "Whether the dopants with which one lab found a high remanent polarisation (Y, La, Sr, Ba, Nd, Sm and Er) favour polar over monoclinic HfO2, at 6.25%, more than those with a low one (Al, Ga, In, Mg, Co and Ni): 42 of 42 pairs go the right way. This met our marks. The order within either group wasn't tested.", "Which way HfO2's phases move with more Y, Sr, Ba, Mg or Ce, against experiment: 5 of 6 go the right way. This met our marks. The wrong one is Mg's.", "Other dopants weren't checked, nor the effects of vacancies or strain.", "VASP's r²SCAN+rVV10 differs by 6% on 23 energies (of 36 meV per formula unit on average).", "In undoped crystals, on 33 energies (of 47 meV per formula unit on average), the differences from the RPA are 6% for r²SCAN+rVV10, 33% for r²SCAN, 13% for PBEsol, 35% for LDA and 50% for HSE06.", "A doped cell's stress-free phases are searched twice, the second time harder. So a lower form may remain.", "Another quasi-random arrangement of the dopants changed 84 energies between phases by 24% on average, and 28 meV per formula unit at most."], "energy_over_the_polar_phase_meV_per_formula_unit": {"monoclinic (P2₁/c)": {"r²SCAN+rVV10": -14.9, "r²SCAN": -30.4, "PBEsol": -33.2, "LDA": -19.7, "HSE06": -40.3, "methods_agree_on_the_sign": "yes"}, "antipolar orthorhombic (Pbca)": {"r²SCAN+rVV10": -12.7, "r²SCAN": -7.9, "PBEsol": -9.9, "LDA": -12.6, "HSE06": -4.8, "methods_agree_on_the_sign": "yes"}, "tetragonal (P4₂/nmc)": {"r²SCAN+rVV10": 1.3, "r²SCAN": 4.2, "PBEsol": 1.9, "LDA": -11.2, "HSE06": 5.4, "methods_agree_on_the_sign": "no"}}, "lowest_of_these": {"r²SCAN+rVV10": "monoclinic", "r²SCAN": "monoclinic", "PBEsol": "monoclinic", "LDA": "monoclinic", "HSE06": "monoclinic"}, "r²SCAN+rVV10_over_the_polar_phase_in_two_other_quasi_random_arrangements_searched_once_meV_per_formula_unit": [{"monoclinic": -24.3, "antipolar": -14.3, "tetragonal": -0.8}, {"monoclinic": -19.9, "antipolar": -12.0, "tetragonal": 20.3}], "changes": {"from": "ZrO2, stress-free", "the monoclinic (P2₁/c) phase's energy over the polar phase's, in meV per formula unit": {"r²SCAN+rVV10": 19.3, "r²SCAN": 20.0, "PBEsol": 19.5, "LDA": 19.8, "HSE06": 22.4, "methods_agree_on_the_sign": "yes"}, "the antipolar orthorhombic (Pbca) phase's energy over the polar phase's, in meV per formula unit": {"r²SCAN+rVV10": 1.1, "r²SCAN": 2.1, "PBEsol": 1.3, "LDA": 0.6, "HSE06": 2.6, "methods_agree_on_the_sign": "too close to tell"}, "the tetragonal (P4₂/nmc) phase's energy over the polar phase's, in meV per formula unit": {"r²SCAN+rVV10": -25.5, "r²SCAN": -26.2, "PBEsol": -24.1, "LDA": -21.3, "HSE06": -26.3, "methods_agree_on_the_sign": "yes"}, "the polar phase's gap, in eV": {"r²SCAN+rVV10": -0.86, "r²SCAN": -0.84, "PBEsol": -0.75, "LDA": -0.78, "HSE06": -0.89, "methods_agree_on_the_sign": "yes"}, "the polar phase's last filled and first empty levels, in eV": {"HSE06": [0.04, -0.85]}}, "phases": {"polar orthorhombic (Pca2₁)": {"search": "PET-MAD relaxed 51 starts, of which 51 kept this phase, and r²SCAN+rVV10 refined 2.", "r²SCAN+rVV10": {"a_b_c_A": [5.293, 5.097, 5.116], "volume_per_cation_site_A3": 34.51, "by_element": {"La": {"coordination": 6.8, "bond_A": 2.375, "bader_charge_e": 2.15}, "Zr": {"coordination": 6.7, "bond_A": 2.147, "bader_charge_e": 2.69}, "Nb": {"coordination": 6.2, "bond_A": 2.038, "bader_charge_e": 2.87}, "O": {"coordination": 3.3, "bond_A": 2.143, "bader_charge_e": -1.33}}, "mean_anion_shifts_from_fluorite_A": {"tetragonal_along_a": 0.357, "polar_along_c": 0.279, "antipolar_along_c": 0.269}, "rms_shift_from_the_pure_phase_A": 0.11}, "r²SCAN": {"a_b_c_A": [5.312, 5.108, 5.131]}, "PBEsol": {"a_b_c_A": [5.278, 5.086, 5.104]}, "LDA": {"a_b_c_A": [5.231, 5.052, 5.064]}, "gap_eV": {"r²SCAN+rVV10": 3.54, "r²SCAN": 3.56, "PBEsol": 3.12, "LDA": 3.12, "HSE06": 4.63}}, "monoclinic (P2₁/c)": {"search": "PET-MAD relaxed 51 starts, of which 51 kept this phase, and r²SCAN+rVV10 refined 2.", "r²SCAN+rVV10": {"a_b_c_A": [5.298, 5.154, 5.264], "angles_deg": [90.0, 90.0, 98.7], "volume_per_cation_site_A3": 35.52, "by_element": {"La": {"coordination": 6.7, "bond_A": 2.357, "bader_charge_e": 2.14}, "Zr": {"coordination": 6.7, "bond_A": 2.144, "bader_charge_e": 2.68}, "Nb": {"coordination": 6.3, "bond_A": 2.044, "bader_charge_e": 2.87}, "O": {"coordination": 3.3, "bond_A": 2.143, "bader_charge_e": -1.33}}}, "r²SCAN": {"a_b_c_A": [5.369, 5.185, 5.245], "angles_deg": [90.0, 90.0, 99.0]}, "PBEsol": {"a_b_c_A": [5.319, 5.158, 5.238], "angles_deg": [90.0, 90.0, 99.3]}, "LDA": {"a_b_c_A": [5.246, 5.112, 5.213], "angles_deg": [90.0, 90.0, 99.1]}, "gap_eV": {"r²SCAN+rVV10": 3.51, "r²SCAN": 3.48, "PBEsol": 3.05, "LDA": 3.09, "HSE06": 4.58}, "last_filled_and_first_empty_levels'_shifts_from_the_polar_phase_eV": {"HSE06": [-0.02, -0.07]}}, "antipolar orthorhombic (Pbca)": {"search": "PET-MAD relaxed 51 starts, of which 51 kept this phase, and r²SCAN+rVV10 refined 2.", "r²SCAN+rVV10": {"a_b_c_A": [5.275, 5.068, 5.115], "volume_per_cation_site_A3": 34.19, "by_element": {"La": {"coordination": 6.9, "bond_A": 2.379, "bader_charge_e": 2.15}, "Zr": {"coordination": 6.8, "bond_A": 2.151, "bader_charge_e": 2.69}, "Nb": {"coordination": 6.7, "bond_A": 2.054, "bader_charge_e": 2.88}, "O": {"coordination": 3.3, "bond_A": 2.146, "bader_charge_e": -1.33}}}, "r²SCAN": {"a_b_c_A": [5.286, 5.081, 5.13]}, "PBEsol": {"a_b_c_A": [5.262, 5.058, 5.103]}, "LDA": {"a_b_c_A": [5.224, 5.022, 5.062]}, "gap_eV": {"r²SCAN+rVV10": 3.49, "r²SCAN": 3.49, "PBEsol": 3.07, "LDA": 3.09, "HSE06": 4.59}, "last_filled_and_first_empty_levels'_shifts_from_the_polar_phase_eV": {"HSE06": [-0.05, -0.1]}}, "tetragonal (P4₂/nmc)": {"search": "PET-MAD relaxed 51 starts, of which 51 kept this phase, and r²SCAN+rVV10 refined 2.", "r²SCAN+rVV10": {"a_b_c_A": [5.225, 5.131, 5.11], "volume_per_cation_site_A3": 34.25, "by_element": {"La": {"coordination": 7.9, "bond_A": 2.414, "bader_charge_e": 2.16}, "Zr": {"coordination": 6.6, "bond_A": 2.153, "bader_charge_e": 2.69}, "Nb": {"coordination": 4.3, "bond_A": 1.918, "bader_charge_e": 2.83}, "O": {"coordination": 3.1, "bond_A": 2.145, "bader_charge_e": -1.33}}, "rms_shift_from_the_pure_phase_A": 0.15, "share_of_Hf_and_Zr_with_eight_bonds_of_those_that_vacancies_allow": 1}, "r²SCAN": {"a_b_c_A": [5.256, 5.139, 5.123]}, "PBEsol": {"a_b_c_A": [5.198, 5.12, 5.096]}, "LDA": {"a_b_c_A": [5.125, 5.091, 5.056]}, "gap_eV": {"r²SCAN+rVV10": 3.72, "r²SCAN": 3.73, "PBEsol": 3.3, "LDA": 3.29, "HSE06": 4.83}, "last_filled_and_first_empty_levels'_shifts_from_the_polar_phase_eV": {"HSE06": [-0.14, 0.05]}}, "non-polar orthorhombic (Pbcn)": {"search": "PET-MAD relaxed 27 starts, of which 0 kept this phase, and r²SCAN+rVV10 refined 2.", "not_found": "In r²SCAN+rVV10 it relaxed to a structure nearer to the tetragonal phase. It ended 0.15 Å rms from the pure tetragonal phase, with 0 atoms over 0.7 Å from its sites, and 9% of the way to the polar phase. That end lies at +1.3 meV per formula unit from the polar phase."}}, "r²SCAN+rVV10_structure_of_the_polar_phase": {"cell_A": [[10.586, 0.0, 0.0], [0.0, 10.195, 0.0], [0.0, 0.0, 10.232]], "fractional_positions": {"La": "0.0066 0.0017 0.0033; 0.5068 0.4999 0.5011", "Zr": "0.0159 0.0084 0.5007; 0.9864 0.2463 0.2536; 0.9868 0.2435 0.7494; 0.0141 0.5088 0.0000; 0.0165 0.5084 0.4994; 0.9836 0.7404 0.2551; 0.9830 0.7388 0.7455; 0.2370 0.0092 0.2494; 0.2354 0.0099 0.7489; 0.2632 0.2410 0.9964; 0.2651 0.2367 0.4966; 0.2347 0.5088 0.7530; 0.2696 0.7411 0.9986; 0.2630 0.7475 0.5032; 0.5169 0.0086 0.0004; 0.5145 0.0076 0.4965; 0.4883 0.2392 0.2475; 0.4841 0.2380 0.7528; 0.5146 0.5078 0.9996; 0.4867 0.7436 0.2491; 0.7364 0.0111 0.2505; 0.7371 0.0093 0.7512; 0.7648 0.2482 0.0033; 0.7688 0.2400 0.5020; 0.7358 0.5117 0.2484; 0.7354 0.5078 0.7506; 0.7647 0.7398 0.9972; 0.7638 0.7423 0.4990", "Nb": "0.2338 0.5098 0.2476; 0.4865 0.7450 0.7500", "O": "0.1403 0.1544 0.1341; 0.1179 0.1432 0.3772; 0.1344 0.1422 0.6242; 0.1273 0.1549 0.8691; 0.0703 0.4189 0.1871; 0.1906 0.4129 0.4186; 0.0719 0.4084 0.6764; 0.1844 0.4127 0.9307; 0.1434 0.6399 0.1291; 0.1129 0.6425 0.3763; 0.1369 0.6411 0.6250; 0.1143 0.6421 0.8761; 0.0785 0.9017 0.2013; 0.1868 0.9124 0.4372; 0.0694 0.9064 0.6792; 0.1962 0.9018 0.9204; 0.3849 0.1148 0.1234; 0.3675 0.0916 0.3748; 0.3843 0.1079 0.6242; 0.3679 0.1037 0.8757; 0.3140 0.3586 0.1805; 0.4278 0.3148 0.4192; 0.3245 0.3510 0.6676; 0.4304 0.3405 0.9302; 0.3854 0.6052 0.1280; 0.3483 0.6156 0.3652; 0.3829 0.6247 0.6409; 0.3684 0.6075 0.8777; 0.3267 0.8484 0.1682; 0.4363 0.8354 0.4309; 0.3256 0.8462 0.6811; 0.4430 0.8364 0.9197; 0.6345 0.1431 0.1240; 0.6160 0.1405 0.3730; 0.6352 0.1372 0.6250; 0.6118 0.1433 0.8770; 0.5665 0.4083 0.1800; 0.6954 0.3994 0.4184; 0.5764 0.4008 0.7001; 0.6849 0.4157 0.9371; 0.6333 0.6428 0.1219; 0.6250 0.6540 0.3687; 0.6350 0.6533 0.6353; 0.6107 0.6477 0.8728; 0.5708 0.9094 0.1786; 0.6836 0.9120 0.4318; 0.5634 0.9007 0.6842; 0.6865 0.9128 0.9306; 0.8748 0.1220 0.1378; 0.8683 0.1067 0.3795; 0.8884 0.1062 0.6276; 0.8546 0.1215 0.8692; 0.8258 0.3538 0.1747; 0.9415 0.3381 0.4326; 0.8219 0.3439 0.6760; 0.9385 0.3403 0.9314; 0.8866 0.6134 0.1240; 0.8671 0.6048 0.3754; 0.8839 0.6063 0.6226; 0.8642 0.5955 0.8754; 0.8253 0.8507 0.1693; 0.9317 0.8402 0.4300; 0.8171 0.8448 0.6750; 0.9240 0.8217 0.9142"}}, "run_times": ["one phase's search with PET-MAD, and its r²SCAN+rVV10 relaxations in our DFT code, 20 runs (96 atoms): 110 to 1,108 s each on 8 vCPUs (AMD EPYC, Intel Xeon).", "tighter r²SCAN+rVV10 relaxations of the phases in our DFT code, 12 runs (96 atoms): 47 to 329 s each on 8 vCPUs (AMD EPYC, Intel Xeon).", "r²SCAN+rVV10 single points in our DFT code, with a search for lower electronic states and Bader charges (96 atoms): 1,202 s on 8 vCPUs (AMD EPYC).", "the phases, bands and saddle relaxed again in r²SCAN, in our DFT code, with steps from PET-MAD (96 atoms): 1,549 s on 8 vCPUs (AMD EPYC).", "tighter r²SCAN relaxations of the phases in our DFT code (96 atoms): 311 s on 8 vCPUs (Intel Xeon).", "r²SCAN single points in our DFT code, with a search for lower electronic states (96 atoms): 628 s on 8 vCPUs (AMD EPYC).", "the phases, bands and saddle relaxed again in PBEsol, in our DFT code, with steps from PET-MAD (96 atoms): 1,281 s on 8 vCPUs (Intel Xeon).", "tighter PBEsol relaxations of the phases in our DFT code (96 atoms): 220 s on 8 vCPUs (Intel Xeon).", "PBEsol single points in our DFT code, with a search for lower electronic states (96 atoms): 398 s on 8 vCPUs (Intel Xeon).", "the phases, bands and saddle relaxed again in LDA, in our DFT code, with steps from PET-MAD (96 atoms): 2,178 s on 8 vCPUs (Intel Xeon).", "tighter LDA relaxations of the phases in our DFT code (96 atoms): 149 s on 8 vCPUs (AMD EPYC).", "LDA single points in our DFT code, with a search for lower electronic states (96 atoms): 255 s on 8 vCPUs (Intel Xeon).", "HSE06 single points in our DFT code, with a search for lower electronic states (96 atoms): 2,128 s on 16 vCPUs (Intel Xeon).", "r²SCAN+rVV10 single points in our DFT code, with a search for lower electronic states, 2 runs (96 atoms): 188 to 279 s each on 8 vCPUs (AMD EPYC, Intel Xeon)."]}